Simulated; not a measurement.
{"formula": "YMn2AlO2(BO3)2", "space_group": "Pc", "property": "magnetic ground state among collinear orders", "method": {"name": "r²SCAN+U (U = 1.7 eV on Mn)", "program": "dft", "known_error": "On oxides and halides with a U in our tests, it told rightly whether a magnet has a net moment or is an antiferromagnet in 158 of 184, missed measured ordered moments by 0.3 μB on average, and gave an order to 10 of 11 that really have none. Its competing phases and elements may have used any of our builds. Put on one zero, their energies agreed within 0.13 meV per atom in nine of ten, but about one magnetic run in fifty ended in another state."}, "notes": ["The moments are spins alone, and a site's is that within a sphere whose radius is about 0.4 of its atom's shortest bond.", "A label such as Mn1 counts that element's sites, in the structure's order.", "In our tests on oxides of divalent Mn or Ni, the gap in r²SCAN with a U was mostly too narrow, by up to 1.8 eV."], "caution": "Some of these results are doubtful; see the notes after them.", "structure": {"cell": {"a": 3.327, "b": 9.801, "c": 9.854, "beta": 109.53}, "sites": [["Y", "2a", 0, 0.1423, 0], ["Mn", "2a", 0.2496, 0.351, 0.7603], ["Mn", "2a", 0.4121, 0.1703, 0.4029], ["Al", "2a", 0.696, 0.3692, 0.1635], ["B", "2a", 0.7157, 0.0631, 0.715], ["B", "2a", 0.8731, 0.4184, 0.4607], ["O", "2a", 0.2206, 0.2799, 0.2042], ["O", "2a", 0.4816, 0.2845, 0.9839], ["O", "2a", 0.5765, 0.0143, 0.5765], ["O", "2a", 0.7416, 0.1998, 0.7512], ["O", "2a", 0.7665, 0.4829, 0.3273], ["O", "2a", 0.84, 0.0278, 0.3278], ["O", "2a", 0.8663, 0.4806, 0.5855], ["O", "2a", 0.9913, 0.2844, 0.4755]], "relaxed_in": "r²SCAN+U (U = 1.7 eV on Mn)", "starting_structure": "a calculated one from the Materials Project"}, "values": {"magnetic_order": "antiferromagnetic", "kind_of_order_is_decided_in_this_method": true, "net_moment_μB_per_formula_unit": 0.0, "site_moments_μB": {"Mn1": [4.29, -4.29], "Mn2": [4.19, -4.19], "O1": [0.03, -0.03]}, "list_of_orders": [{"order": "the ground state's order (spins opposed in all of the Mn1–Mn1 pairs at 3.33 Å, all of the Mn1–Mn2 pairs at 4.10 Å, none at 4.15 Å, all at 4.87 Å and all at 5.27 Å)", "energy_meV_per_magnetic_atom": -7.0}, {"order": "spins opposed in all of the Mn1–Mn1 pairs at 3.33 Å, none of the Mn1–Mn2 pairs at 4.10 Å, all at 4.15 Å, all at 4.87 Å and all at 5.27 Å", "energy_meV_per_magnetic_atom": -6.6}, {"order": "spins opposed in all of the Mn1–Mn1 pairs at 3.33 Å, all of the Mn1–Mn2 pairs at 4.10 Å, none at 4.15 Å, none at 4.87 Å and all at 5.27 Å", "energy_meV_per_magnetic_atom": -6.6}, {"order": "parallel spins", "energy_meV_per_magnetic_atom": 0}]}, "ground_state": {"method": "r²SCAN+U", "program": "dft", "energy_above_hull_meV_per_atom": 67}, "notes_on_the_results": {"notes": ["By their coarse meshes of k-points, the list's energies can be several meV off.", "Spins are opposed in all of the Mn1–Mn1 pairs at 3.33 Å and in all of the Mn2–Mn2 pairs at 3.33 Å. The spins form (102) layers 1.0 to 1.3 Å apart, two up and two down.", "This is the lowest state found from 19 collinear starts. The list's distances and energies, per Mn, are from rougher runs with fewer k-points, on the structure relaxed from parallel spins. With the two compared states relaxed and with the full k-points, this state lies 7.2 meV per Mn below parallel spins. The list leaves out further states, from −6.2 up."]}}